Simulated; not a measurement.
{"formula": "C18H22CuN4O8", "space_group": "P-1", "property": "relaxed structure and formation energy", "method": {"name": "r²SCAN+rVV10", "program": "dft", "known_error": "On molecular and organic crystals with hydrogen in our tests, none with a Hubbard U, it put 14 formation energies 0.1 eV per atom below their measured enthalpies, and made volumes 5% too small, on average. Its competing phases and elements may have used any of our builds. Put on one zero, their energies agreed within 0.13 meV per atom in nine of ten, but about one magnetic run in fifty ended in another state."}, "notes": ["The hull is built from a list of measured and predicted phases of these elements, in the same method. Most of those were relaxed by a learned potential and then loosely by DFT, which in a few left the potential's cell as it was.", "In our tests the cohesive energies of 22 transition metals missed by 0.4 eV per atom on average, and a compound carries its elements' errors in proportion.", "The formation energy leaves out zero-point energy, which matters with so much hydrogen, and in our tests those of compounds rich in N–H bonds lay 0.06 to 0.19 eV per atom below their measured enthalpies.", "The cohesive energy is relative to free atoms, and not to free molecules.", "An organic compound can lie far above the hull and still keep, since its bonds change only over high barriers.", "The groups are judged by their atoms' distances, and leave out bonds to metals.", "A label such as N1 counts that element's sites, in the structure's order.", "The formation energy is relative to N₂ molecules, H₂ molecules, fcc Cu, graphite and O₂ molecules.", "Our list of phases has no other structure of this formula, so none was compared.", "r²SCAN binds monovalent Cu in oxides too weakly against divalent Cu and the metal, by about 0.1 eV for each Cu atom in our test against measurement. So it makes Cu₂O unstable against CuO and Cu, though the real one is stable.", "Without a U, the gap in r²SCAN+rVV10 of a compound with moments on an open d shell can be several times too narrow.", "r²SCAN+rVV10 can choose the wrong magnetic order, or give one to a crystal that really has none."], "caution": "Some of these results are doubtful; see the notes after them.", "structure": {"cell": {"a": 5.208, "b": 7.969, "c": 12.094, "alpha": 104.89, "beta": 93.92, "gamma": 108.74}, "sites": [["N", "2i", 0.0527, 0.8406, 0.0901], ["N", "2i", 0.4822, 0.7216, 0.5685], ["H", "2i", 0.1166, 0.1414, 0.3411], ["H", "2i", 0.1989, 0.1147, 0.7898], ["H", "2i", 0.2052, 0.5039, 0.2384], ["H", "2i", 0.2182, 0.3859, 0.3842], ["H", "2i", 0.2253, 0.8724, 0.5493], ["H", "2i", 0.3145, 0.6032, 0.5637], ["H", "2i", 0.352, 0.895, 0.6957], ["H", "2i", 0.3497, 0.2691, 0.2659], ["H", "2i", 0.4146, 0.5561, 0.0655], ["H", "2i", 0.4268, -0.0098, 0.3886], ["H", "2i", 0.4561, 0.2838, 0.5132], ["Cu", "1a", 0, 0, 0], ["C", "2i", 0.0104, 0.3082, 0.7613], ["C", "2i", 0.0618, 0.1883, 0.8181], ["C", "2i", 0.1413, 0.3352, 0.6566], ["C", "2i", 0.1644, 0.5992, 0.1966], ["C", "2i", 0.2219, 0.7514, 0.0493], ["C", "2i", 0.2818, 0.6291, 0.1006], ["C", "2i", 0.2853, 0.2695, 0.3499], ["C", "2i", 0.3303, 0.7921, 0.9432], ["C", "2i", 0.402, 0.8861, 0.6087], ["O", "2i", 0.0736, 0.4376, 0.6059], ["O", "2i", 0.2286, 0.8947, 0.9014], ["O", "2i", 0.3045, 0.2506, 0.6278], ["O", "2i", 0.5039, 0.729, 0.9038]], "relaxed_in": "r²SCAN+rVV10", "before_relaxation": {"source": "a measured one from the Crystallography Open Database", "space_group": "P-1", "cell": {"a": 5.252, "b": 8.216, "c": 12.29, "alpha": 103.23, "beta": 92.48, "gamma": 108.44}, "sites": [["N", "2i", 0.0489, 0.8428, 0.0919], ["N", "2i", 0.4794, 0.7239, 0.572], ["H", "2i", 0.1526, 0.1749, 0.3385], ["H", "2i", 0.1756, 0.1231, 0.7865], ["H", "2i", 0.1924, 0.5248, 0.2324], ["H", "2i", 0.2529, 0.3824, 0.3806], ["H", "2i", 0.2535, 0.8778, 0.5612], ["H", "2i", 0.3337, 0.626, 0.5638], ["H", "2i", 0.347, 0.8861, 0.6858], ["H", "2i", 0.3715, 0.2902, 0.2789], ["H", "2i", 0.3837, 0.5729, 0.0708], ["H", "2i", 0.4474, 0.0129, 0.385], ["H", "2i", 0.4629, 0.2766, 0.496], ["Cu", "1a", 0, 0, 0], ["C", "2i", 0.0107, 0.3022, 0.7588], ["C", "2i", 0.0614, 0.1847, 0.8147], ["C", "2i", 0.1377, 0.3273, 0.6518], ["C", "2i", 0.1566, 0.6056, 0.1973], ["C", "2i", 0.2137, 0.7537, 0.0504], ["C", "2i", 0.2705, 0.6339, 0.1009], ["C", "2i", 0.3058, 0.2813, 0.3497], ["C", "2i", 0.3254, 0.7966, 0.9443], ["C", "2i", 0.4013, 0.8826, 0.612], ["O", "2i", 0.0759, 0.4299, 0.6036], ["O", "2i", 0.2263, 0.8976, 0.9041], ["O", "2i", 0.2921, 0.2415, 0.6211], ["O", "2i", 0.4979, 0.7359, 0.9066]]}}, "values": {"formation_energy_eV_per_atom": -0.391, "energy_above_hull_meV_per_atom": 170, "cohesive_energy_eV_per_atom": 4.85, "band_gap_eV": 1.79, "gap_is_direct": false, "least_direct_gap_eV": 2.17, "density_g_per_cm3": 1.78, "volume_Å3_per_atom": 8.55, "magnetic_order": "ferromagnetic", "kind_of_order_is_decided_in_this_method": false, "net_moment_μB_per_formula_unit": 1.0, "covalent_groups_of_non_metals_per_formula_unit": {"C7H3NO4": 2, "C2H8N": 2}, "dimensions_of_bonding": 0, "is_polar": false, "nearest_neighbours_Å": {"N–H": 1.04, "H–C": 1.08, "C–O": 1.23, "N–C": 1.33, "C–C": 1.38, "N–Cu": 1.94}, "neighbours": {"N1": "2 C at 1.33 and 1.34 Å (120° apart) and 1 Cu at 1.94 Å", "N2": "2 H at 1.04 and 1.05 Å (111° apart) and 2 C at 1.48 Å (C–N–C 111°)", "H1, H2, H3, H4, H5, H7, H8, H9 and H10": "1 C at 1.08 to 1.09 Å", "H6 and H11": "1 N at 1.04 to 1.05 Å, facing 1 O at 1.68 to 1.72 Å (N–H···O 160 to 168°)", "Cu": "2 N at 1.94 Å and 4 O (2 at 1.97 and 2 at 2.72 Å) [CuN₂O₂ square, angles 83 to 97°]", "C1": "3 C (2 at 1.39 and 1 at 1.51 Å)", "C2": "1 H at 1.08 Å, 1 N at 1.33 Å and 1 C at 1.39 Å (N–C–C 122°)", "C3 and C8": "2 O at 1.23 to 1.29 Å (126° apart) and 1 C at 1.50 to 1.51 Å", "C4 and C6": "1 H at 1.08 Å and 2 C at 1.38 to 1.39 Å (C–C–C 119 to 120°)", "C5": "1 N at 1.34 Å and 2 C at 1.38 and 1.50 Å", "C7 and C9": "3 H at 1.09 Å and 1 N at 1.48 Å", "O1 and O3": "1 C at 1.26 Å", "O2": "1 C at 1.29 Å and 1 Cu at 1.97 Å (C–O–Cu 114°)", "O4": "1 C at 1.23 Å and 1 Cu at 2.72 Å (C–O–Cu 106°)"}, "shortest_distances_of_other_pairs_Å": {"Cu–C": 2.75}, "lowest_mixture_of_other_formulas": [{"formula": "(NH4)2CO3·H2O", "space_group": "Pnma", "share_of_atoms": 0.481, "formation_energy_eV_per_atom": -0.855, "structure_is_from": "OQMD"}, {"formula": "C", "share_of_atoms": 0.311}, {"formula": "NH3·H2O", "space_group": "Pbca", "share_of_atoms": 0.132, "formation_energy_eV_per_atom": -0.675}, {"formula": "H2O", "space_group": "R-3", "share_of_atoms": 0.057, "formation_energy_eV_per_atom": -1.067, "structure_is_from": "the Materials Project"}, {"formula": "Cu", "share_of_atoms": 0.019}], "energy_above_that_mixture_meV_per_atom": 170}, "measured": ["Measured at 294 K: a = 5.252 Å, b = 8.216 Å, c = 12.290 Å, α = 103.23°, β = 92.48° and γ = 108.44° (Acta Crystallographica E, 2006; COD 2211558). The relaxed volume is 6.8% smaller. In the measured cell, the relaxed fractional coordinates put every atom but H within 0.13 Å of its measured place, and every H within 0.29 Å. A measured place of H is often rough, above all where it was found with X-rays, which hardly see H and put it too near the atom that it is bonded to."], "notes_on_the_results": {"notes": ["DFT reaches this structure both by itself and after a learned potential has taken the relaxation's first steps. No distortion of lower symmetry was looked for, except any that an order of spins or orbitals brings, so the crystal may be unstable against one.", "Another state ties with parallel spins, which are shown by convention.", "The lowest orders that were compared lie within 1 meV per magnetic atom of each other, so in this method the crystal would order only below about 10 K, if at all, unless other pairs of spins couple more strongly.", "Its volume ends 7% smaller than in the measured structure from which it began. The calculation leaves out thermal and zero-point expansion.", "The strongest bonds, judged by their lengths, form separate CuC₁₄O₈N₂H₆ and C₂H₈N groups, and the shortest contact between those is H–O at 1.68 Å. Between atoms other than H it is N–O at 2.72 Å.", "The magnetic order is undecided, since the lowest states are too close to rank with confidence.", "The gap depends on the order: in r²SCAN+rVV10 and on the same k-points, another state, with opposed spins and no net moment, has a gap that is 0.08 eV wider.", "The band gap runs from the top of the valence bands at the zone-boundary point k = (0.5, −0.5, 0) in the majority spin to the bottom of the conduction bands at the zone-boundary point k = (0, 0.5, −0.5) in the other. The least direct gap within one spin lies at Γ. Here k is in the reciprocal axes of the conventional cell."]}, "run_times": {"relaxation_and_ground_state": ["The learned potential PET-MAD, first guess at the structure, which DFT may not use (53 atoms): 30 s on 4 vCPUs (Intel Xeon).", "r²SCAN+rVV10 single point, 17 runs: from 4 s (53 atoms, 18 k-points, light settings) to 18 s (106 atoms, 12 k-points, spin-polarised, light settings) on 16 vCPUs (AMD EPYC), summing to 3.5 min.", "r²SCAN+rVV10 relaxation, 6 runs (spin-polarised): from 17 s (53 atoms, 24 k-points, 2 steps) to 80 s (106 atoms, 60 k-points, 2 steps) on 16 vCPUs (AMD EPYC), summing to 4.4 min.", "r²SCAN+rVV10 single point with band energies, 2 runs (53 atoms, 120 k-points, spin-polarised): 55 s (bands at 75 k-points) and 67 s (bands at 110 k-points) on 16 vCPUs (AMD EPYC).", "Together these used 2.7 vCPU-hours."]}}